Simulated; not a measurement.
{"formula": "MgGa2SnAs4", "space_group": "I-42m", "property": "lattice thermal conductivity", "of": {"temperature_K": 600}, "method": {"name": "the phonons' Boltzmann equation with three-phonon, four-phonon and isotope scattering, and wave-like tunnelling between branches, on forces from r²SCAN+rVV10", "program": "The DFT code, phono3py 4.13 and FourPhonon 1.3, with our own scripts for the force constants", "known_error": "In our test of r²SCAN near 300 K on 44 crystals that are bonded in three dimensions, it lay typically 13% above single crystals' measured values and 50% above polycrystals', and one in ten was off by a factor of 2."}, "notes": ["The crystal is taken as perfectly ordered, and any mixing of its elements on one kind of site, as in a solid solution, would usually lower the conductivity, and greatly if their masses differ widely.", "The conductivity is a mean over directions, for the perfect lattice as it is at 0 K, whether or not that survives to this temperature.", "The force constants were fitted to the forces in 140 randomly displaced supercells, with Born charges found by perturbation theory with r²SCAN.", "The strongest bonds set the cubic forces' share, which says little of a loosely held atom.", "The carriers' medians are weighted by the heat that each mode carries, and that of the free path needn't be the product of the other two. These medians follow whichever modes still carry the heat, so more scattering can raise them.", "Branches are counted from the lowest at each wavevector.", "The phonons' mesh has 1,210 wavevectors, and a listed mode's share of the heat is that of all its equivalent wavevectors together. The modes nearest Γ also stand for the longer waves that the mesh misses, so their shares, and those of the lowest frequencies, depend on the mesh. The four-phonon rates are sampled at random, so the lifetime and share of a mode that is scattered mostly that way can be far off.", "Tunnelling between branches is in the conductivity, and is left out of the shares of the heat and of the medians.", "The grains' walls are taken to scatter every phonon. The values by axis within one grain have the bulk crystal's tunnelling.", "Wavevectors q are in the reciprocal axes of the conventional cell.", "The values leave out spin–orbit coupling.", "The remaining notes are on the crystal's structure and ground state.", "With spin–orbit coupling a gap in r²SCAN+rVV10 is usually too narrow, so it needn't be nearer the real one than the gap without."], "caution": "The crystal's structure or ground state is in some doubt; see the notes after the results.", "structure": {"cell": {"a": 5.819, "c": 11.735}, "sites": [["Mg", "2a", 0, 0, 0], ["Ga", "4d", 0, 0.5, 0.25], ["Sn", "2b", 0, 0, 0.5], ["As", "8i", 0.2471, 0.2471, 0.1333]], "relaxed_in": "r²SCAN+rVV10", "starting_structure": "a calculated one from the Alexandria database"}, "values": {"conductivity_W_per_m_K": 7.2, "conductivity_by_axis_W_per_m_K": {"a": 7.3, "b": 7.3, "c": 6.9}, "isotopically_pure_conductivity_W_per_m_K": 7.2, "conductivity_in_100_nm_grains_W_per_m_K": 3.8, "conductivity_by_axis_within_one_100_nm_grain_W_per_m_K": {"a": 4.0, "b": 4.0, "c": 3.5}, "frequency_below_which_heat_is_carried_in_100_nm_grains_cm-1": {"50%": 55, "90%": 133}, "percent_of_heat_by_the_lowest_three_branches_in_100_nm_grains": 61, "lattice_thermal_diffusivity_mm2_per_s": 4.4, "isochoric_heat_capacity_MJ_per_m3_K": 1.64, "heat_carriers": {"median_free_path_nm": 110, "median_speed_km_per_s": 2.3, "median_lifetime_ps": 44, "percent_of_heat_capacity_that_carries_half_the_heat": 0.97}, "frequency_below_which_heat_is_carried_cm-1": {"50%": 42, "90%": 107}, "percent_of_heat_by_frequency_cm-1": {"0 to 20": 10, "20 to 40": 38, "40 to 60": 27, "60 to 80": 6, "80 to 100": 7, "100 to 120": 4, "120 to 140": 3, "140 to 160": 1, "over 160": 4}, "percent_of_heat_by_branch": {"1": 29, "2": 26, "3": 23, "4": 2, "5": 2, "6": 2, "7 to 24": 16}, "modes_that_carry_the_most_heat": [{"branch": 3, "at": "q = (1/11, 0, 1/5)", "equivalent_wavevectors": 8, "frequency_cm-1": 36, "speed_km_per_s": 4.5, "lifetime_ps": 67, "percent_of_heat": 4.2}, {"branch": 3, "at": "q = (1/11, 0, 0)", "equivalent_wavevectors": 4, "frequency_cm-1": 22, "speed_km_per_s": 4.2, "lifetime_ps": 120, "percent_of_heat": 3.8}, {"branch": 3, "at": "q = (1/11, 1/11, 0)", "equivalent_wavevectors": 4, "frequency_cm-1": 35, "speed_km_per_s": 4.5, "lifetime_ps": 78, "percent_of_heat": 2.4}, {"branch": 3, "at": "q = (0, 0, 1/5)", "equivalent_wavevectors": 2, "frequency_cm-1": 26, "speed_km_per_s": 4.5, "lifetime_ps": 120, "percent_of_heat": 2.3}, {"branch": 1, "at": "q = (1/11, 0, 1/5)", "equivalent_wavevectors": 8, "frequency_cm-1": 16, "speed_km_per_s": 2.1, "lifetime_ps": 160, "percent_of_heat": 2.1}, {"branch": 3, "at": "q = (1/11, 1/11, 1/5)", "equivalent_wavevectors": 8, "frequency_cm-1": 46, "speed_km_per_s": 4.6, "lifetime_ps": 36, "percent_of_heat": 2.1}, {"branch": 1, "at": "q = (1/11, 0, 0)", "equivalent_wavevectors": 4, "frequency_cm-1": 15, "speed_km_per_s": 2.8, "lifetime_ps": 160, "percent_of_heat": 2.1}, {"branch": 2, "at": "q = (1/11, 0, 0)", "equivalent_wavevectors": 4, "frequency_cm-1": 15, "speed_km_per_s": 2.8, "lifetime_ps": 140, "percent_of_heat": 1.9}], "heat_capacity_weighted_anharmonic_linewidth_percent_of_frequency": 1.7, "cubic_forces_at_classical_thermal_displacements_percent_of_harmonic": 25, "four_phonon_percent_of_heat_carrying_phonons_scattering": 18, "tunnelling_percent_of_conductivity": 2}, "ground_state": {"method": "r²SCAN+rVV10", "program": "dft", "energy_above_hull_meV_per_atom": 24, "magnetic_order": "none"}, "notes_on_the_results": {"notes": ["The conductivity would be 23% higher without four-phonon scattering, and 1% lower in the relaxation-time approximation.", "Our own correction for the longest sound waves, which phono3py's mesh samples poorly, gives 12% of the conductivity.", "Tunnelling isn't calculated again for the mean values without four-phonon scattering, with one isotope of each element and in grains, but is held at 0.13 W/(m K).", "By the fitted force constants, the lowest optical mode at Γ is 69 cm⁻¹, moving the atoms mostly perpendicular to c, with 45% of its kinetic energy on As, 28% on Ga and 23% on Sn; and the lowest mode of the waves that double the cell, at q = (1/2, 1/2, 0), is 50 cm⁻¹, with 43% of its kinetic energy on As, 36% on Sn and 21% on Ga.", "A separate calculation of its harmonic spectrum, by frozen waves, found no imaginary mode at its own wavevectors.", "The remaining notes are on the crystal's structure and ground state.", "At its size, the gap in r²SCAN+rVV10 is typically 20 to 40% too narrow, by our tests, and can be under half the real one."]}, "run_times": {"this_property": ["Drawing of randomly displaced supercells: 1 s on 4 vCPUs (AMD EPYC).", "r²SCAN+rVV10 single point, 116 runs: from 9 s (32 atoms, 9 k-points) to 29 s (40 atoms, 12 k-points) on 16 vCPUs (AMD EPYC), summing to 26 min.", "r²SCAN+rVV10 single point, 28 runs (24 atoms): from 17 s (9 k-points) to 27 s (12 k-points) on 4 vCPUs (AMD EPYC), summing to 11 min.", "r²SCAN DFPT permittivity and Born charges with their ground state (8 atoms, 147 k-points, further k-points of its own for the field's response): 46 s on 16 vCPUs (AMD EPYC).", "phono3py and FourPhonon, phonon Boltzmann transport with three-phonon scattering and randomly sampled four-phonon processes, after a fit of force constants to given forces (8 atoms, 1,210 three-phonon q-points): 3.1 min on 16 vCPUs (AMD EPYC).", "Together these used 8.6 vCPU-hours."]}}